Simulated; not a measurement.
{"formula": "La2Rh3IrSi4", "space_group": "P-4m2", "property": "optical response and colour of a metal", "method": {"name": "r²SCAN", "program": "dft", "known_error": "In our tests on 21 metals, its reflectance near 633 nm missed the measured one by 4 percentage points in the median, but by 19 to 28 in copper, TiN and AuAl₂, and in an earlier test by 38 in VN."}, "notes": ["The spectrum is that of independent particles, without local fields or spin–orbit coupling. The free electrons' damping isn't calculated, but taken as 0.1 eV. The transitions between bands are smeared by 0.1 eV, and their lifetimes, which would smooth peaks and dips, are left out.", "A reflectance is a flat surface's at normal incidence, and the colour is that of its mirror reflection in daylight. They and ε are means over polarisations. The film is free-standing and has that mean ε, and the sunlight is AM1.5G. The sphere is far smaller than the wavelength, and a value for a range is a mean over photon energy.", "r²SCAN misplaces the f levels of La, so the transitions from or to them are unreliable.", "The lowest plasmon is taken as the first energy at which ε₁ rises through zero with an ε₂ under 2, or under 5 if that zero is sharp. The strongest peak of energy loss can lie far higher. Over 8 eV ε₁ often grazes zero, so the plasmon can be many eV wide, and another zero could have counted. Its energy hasn't been tested against measurement."], "structure": {"cell": {"a": 4.122, "c": 10.381}, "sites": [["La", "2g", 0, 0.5, 0.2502], ["Rh", "1a", 0, 0, 0], ["Rh", "1b", 0.5, 0.5, 0], ["Rh", "1c", 0.5, 0.5, 0.5], ["Ir", "1d", 0, 0, 0.5], ["Si", "2g", 0, 0.5, 0.62], ["Si", "2g", 0, 0.5, 0.8807]], "relaxed_in": "r²SCAN", "starting_structure": "a guess, made by putting other elements into another crystal's structure, and relaxing or resizing it with learned potentials"}, "values": {"unscreened_plasma_energy_of_free_electrons_eV": 3.96, "least_unscreened_plasma_energy_over_polarisations_eV": 3.32, "polarisation_of_plasmon_and_onset": "along c", "lowest_plasmon_eV": 15.17, "interband_onset_eV": null, "reflectance_percent": {"450 nm": 43, "550 nm": 44, "633 nm": 46, "650 nm": 46}, "permittivity_at_633_nm": {"ε1": 2.6, "ε2": 15}, "interband_ε2": {"0.5 eV": 33, "0.75 eV": 34, "1 eV": 27, "1.25 eV": 20, "1.5 eV": 17, "2 eV": 15, "3 eV": 13, "5 eV": 8.8}, "colour_CIELAB": {"L*": 72, "a*": 2, "b*": 2, "C*": 3}, "sunlight_absorbed_by_an_opaque_piece_percent": 47, "daylight_through_a_10_nm_film_percent": 32, "width_of_hyperbolic_range_eV": 0.0, "absorption_of_a_small_sphere_in_water_um2_per_um3": {"400 to 700 nm": 17, "700 to 1350 nm": 7.0}, "mean_interband_ε2_from_800_to_2500_nm": 26}, "ground_state": {"method": "r²SCAN", "program": "dft", "energy_above_hull_meV_per_atom": 0, "magnetic_order": "none"}, "notes_on_the_results": {"notes": ["The free electrons' plasma energy is 3.96 eV (3.3 across c and 5.0 along c). The plasmon is given for light polarised along c, where the crystal conducts best. That polarisation's ε₁ first rises through zero at 1.87 eV, but with an ε₂ of 10 that is too damped to count as a plasmon. The lowest zero that is sharp, or has little loss, is the plasmon at 15.17 eV.", "Up to 8 eV, the mean ε₂ of the transitions between bands has a local peak of 10 at 4.4 eV. For light polarised along c, the ε₂ of the transitions between bands is already over 1 at 0.3 eV, the lowest energy that is looked at, so no onset is given. A clear window, in which it stays under 1 just above the plasmon, is looked for only where the plasmon lies under 5 eV.", "At 633 nm, depending on the polarisation, it reflects 49% across c and 42% along c, a contrast of 7 points.", "The absorption of a small sphere of it in water has no strong, clear peak between 0.5 and 5 eV, but rises to 46 μm² per μm³ by 5 eV. The sphere's plasmon needs ε₁ near −3.5 and a small ε₂.", "From 0.56 eV to 1.87 eV, ε₁ is negative for one polarisation and positive for another, and that is the widest of several such stretches. But to count as hyperbolic it has to be larger in size than ε₂ in both, and no such range is 0.05 eV wide. Within that stretch it comes nearest at 0.80 eV, where ε is 14 + 30i across c and −51 + 48i along c."]}, "run_times": {"this_property": ["r²SCAN single point with independent-particle optics (10 atoms, 384 k-points, 97 empty bands): 39 min on 4 vCPUs (AMD EPYC)."]}}